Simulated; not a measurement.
{"film": "Mo", "face": "Mo(110)", "precursor": "Mo(CH2CHCH2)4", "co_reactants": ["HCHO"], "about": "A calculated cycle of thermal atomic layer deposition (ALD), in growth on one face of the film itself, so it says nothing of nucleation on another material. Its values are calculated, and use a measurement only where they say so. The precursor and the process may never have been tried, and volatility wasn't calculated. * marks an adsorbed species, (g) a gas and (s) a solid. Formulas show which atoms are joined, and no multiple bonds.", "caveat": "In rev-vdW-DF2's tests of this slab with Cl, CO and an adatom, a finer k-mesh than the energies' moved an energy of adsorption by up to 0.03 eV (1.5%), a wider cell (where the site was the same) by 0.02 eV (0.8%), and more held layers by 0.02 eV (0.9%), where the percentages are of those energies' mean size.", "series": ["Thermal ALD on Mo(110) with HCHO, in which the metal's precursor changes", "Thermal ALD on Mo(110) from Mo(CH2CHCH2)4, in which the co-reactant changes", "Thermal ALD from Mo(CH2CHCH2)4 and HCHO, in which the film or its face changes"], "conditions": "Mo(CH2CHCH2)4 at 10 Pa for 2 s, then HCHO at 100 Pa for 10 s, each followed by 5 s in vacuum.", "method": {"slab": "The slab was cut from the crystal at rev-vdW-DF2's lattice (a = 3.149 Å), and is 6.7 Å thick, with its lowest 50% of atoms held.", "dft": "Plane-wave PAW DFT in our DFT code. Each adsorbed fragment and each step was calculated alone on a slab about 11 to 14 Å wide. Learned potentials proposed poses and paths, and rev-vdW-DF2 gave the structures and the adsorbates' harmonic vibrations. r²SCAN+rVV10, optB88-vdW and RPBE are single points on those. optB88-vdW is close kin to rev-vdW-DF2, so their agreement shows little. RPBE has no dispersion, and can leave a molecule unbound on those structures, which acts as a false barrier to its landing, so its kinetics means little for bulky precursors.", "network": "The steps were listed by rule: the loss of each ligand, the scissions of small fragments, chosen transfers of H and of ligands, and the ways to volatile products. A step outside that list may be faster. A metal complex or silane that any of our cycles doses is taken only in the pose in which it lands, even where a step makes it on the face. Some have a form that is lower by 0.2 to about 2 eV, so such a step can be far too slow. A larger ligand breaks down only by the one or two routes that a rough search with the learned potential PET-MAD found easiest, and takes H in one order. That choice matters: for one Ru precursor, adding other cycles' carbon fragments cut the growth 7 to 600 times, and the precursor's own deposition thousands of times.", "rates": "Harmonic transition-state theory, on the adsorbates' own modes less a saddle's lowest, with those under 50 cm⁻¹ raised to that, and ideal gases with their full entropy. There's no tunnelling, and equivalent paths count once. Diffusion and a molecule's landing in its adsorbed state are assumed to have no barrier. An atom joins or leaves a solid, with no barrier, as a bare adatom. On a flat face a lone one usually lies well above the solid, so the last ligand may leave more easily at a real step or island. A metal atom can also do so with one of the face's O, as at a kink, and in a further run with one halogen. Either can give etching, which may or may not be real. Where DFT's layers of a compound film's own elements, or of Al or Zn, gather into islands, atoms also pass straight between those and the solids, which can speed etching as well as growth, though a step's values are a lone adatom's. Other atoms first have to leave theirs.", "simulation": "Our own mean-field rate equations, with 15 sites a nm² and nothing fitted to measurements, ran from the clean face for up to 100 cycles. Residues can go on building up for thousands, so even a growth that isn't marked as still changing may later fall, or stop. By-products never return, one with a metal, Si or B but no C or H leaves no faster than its vapour pressure in that functional allows (where it isn't also a reactant, and the calculated solids and 100 Pa of O2 can make it up; RPBE's is often many powers of ten above the others', and can give false etching), and the face keeps its structure. In a cycle, residues stay on top and block the face, and a solid that their chemical potentials favour is only noted. The precursor was also run by itself, on the steps that all its cycles on this face share, and once more with its metal's carbides, nitrides, oxides and phosphides free to grow and one atomic layer of the film within reach. Any carbon of its own can also become graphite, with no barrier, in a third such run, and in no other. In those three its own O, and its N except on a nitride, are crowded as its other fragments are. No other solid has a surface of its own, so the model can miss the growth of an oxide that ends a real window. The cycles ended sooner only where they repeated exactly, or were very slow to integrate. Any others are marked as still changing if their deposit varied by over 5% plus 0.005 atoms a nm² in the last 30, unless they swing. A swing's mean can depend on the time steps. Bare foreign adatoms that are under 1e-20 a site name no solid, unless the face also holds islands of them, or bare carbon chains.", "crowding": "A fragment's binding weakens as in DFT's layers of it, or of one with the same two or more atoms other than H, and steeply beyond the densest, which a small cell can make too sharp for a large ligand. Any other, and NH3, is raised by the layer's spreading pressure times its van der Waals footprint, and if it's volatile by at most its binding. Any attraction in DFT's layers is left out, unless single atoms gather into islands. A gas with a calculated vapour pressure counts as volatile above 1e-4 Pa, a sharp switch that can itself start or stop the growth. Only this cycle's own layers lend their curves, so another cycle on this face may crowd the same fragment differently. A molecule that may lie on top of the layer takes almost no room, so one that evaporates slowly can pile up past a layer. A metal complex's saddle is raised as its reactants are, and any other by the mean of its two sides. There are no hydrogen bonds between unlike species, so NH3 and H2O are hindered too much. In 5678 of our rev-vdW-DF2 calculations of a fragment or a saddle in a layer of another, made after this rule was chosen, the mean rise was 0.52 eV, and 0.80 eV by this rule, whose mean error was 0.50 eV (77% of the rises' mean size). 40% of those layers were of O, CO, Cl or F, and 75% on pure metals. A full layer can jam, since a step's products need their whole size in it, which can give a false lack of growth. Growth can be very sensitive to those sizes: making one residue 7% smaller cut one cycle's a hundredfold, and giving fragments that differ only in H their own sizes, in place of one, moved some onsets by over 200 K, in several functionals alike. The model also assumes that H crowds only H, that bare metal atoms crowd only each other, that a co-reactant's own O, N, halogen, Si, B, Al or Zn species crowd only each other (but for O beside a halide or oxide precursor), and that all the rest crowd each other. In DFT's layers those groups do crowd each other. The assumption stands in for a real layer's defects and for reactions on top of it, so the groups' amounts can add up to more than a real face holds. One further run has a single group. Where a layer was calculated in two cells, and its lone fragment binds more strongly in the wider one than in the narrower, that gain is left out, as is any smaller repulsion."}, "checks_against_measurements": ["This model missed our pass mark against published processes (70% of each outcome right, and temperatures within 50 K, better than guessing their median and 75% in order). So did an earlier version, whose cases guided its changes. It ran at its own doses, on flat faces, and is fitted to no case, but wasn't built blind to any. Growth counted, self-limited or not, at any temperature that the paper tried, unless one foreign solid stayed favoured. The figures are rev-vdW-DF2's. Its new cases are too few for a pass. Of 6 processes that grew the metal, it grew it in 3, but all of those are just old cases with one more dose. In 6 that grew an oxide or a nitride, it grew no metal, but nothing else either. For 7 precursors, its temperatures of decomposition were a mean 219 K from the published ones (42% of the absolute temperature; +162 K with its sign), or 120 K (23%; +40 K) if their carbon can become graphite, against 85 K for guessing their median. Many of the published ones are only upper bounds, and one is disputed. On the old cases, which are no test of the changes, it grew the metal in 19 of the 24 that did (RPBE in 4, and rev-vdW-DF2 in 2 if every adsorbate crowds every other), and wrongly in 3 of the 11 that didn't. It was off by 78 K (16%; +58 K) in 18 lowest reported temperatures of growth, against 47 K for guessing, and by 267 K (50%; +255 K) in 8 of decomposition, or 126 K (24%; +37 K) with graphite, against 86 K. Temperatures outside 50 to 650 °C count as those ends, and without graphite 9 of the 15 precursors didn't decompose below 650 °C. Most of the processes that grew the metal burn the ligands of Ru, Rh or Ir, and none confirms the model's growth from a chloride, or of a silicide or an aluminide.", "Against the tabulated enthalpies of 26 whole reactions of 12 precursors (halides, carbonyls and RuO₄), for each molecule of precursor, the mean absolute error was 1.57 eV (47% of the mean size) in rev-vdW-DF2, 1.59 (47%) in r²SCAN+rVV10, 1.94 (57%) in optB88-vdW and 1.76 (52%) in RPBE. Every one was too far uphill in every method, so the methods' spread doesn't show this error. VASP repeated three of them in all but RPBE, and was a further 0.05 to 0.36 eV uphill (2% to 13% of the error). In rev-vdW-DF2, 93 differences between them of over 0.3 eV (5.1 on average) were 15% off, and 95% had the right sign. So rev-vdW-DF2 missed our pass mark (0.5 eV and 15%). For 3 that burn two precursors' ligands, the mean absolute error was 5.53 eV (8.9% of the mean size) in rev-vdW-DF2, 4.46 (7.1%) in r²SCAN+rVV10, 5.67 (9.1%) in optB88-vdW and 4.88 (7.8%) in RPBE. So rev-vdW-DF2 missed our pass mark (the same).", "Against 15 barriers of small molecules on Ru, Rh, Ir and NiAl, derived from measurements (three are those of functionals that match molecular beams, one of them RPBE), the mean absolute error was 0.41 eV (46% of the mean size) in rev-vdW-DF2, 0.50 (55%) in r²SCAN+rVV10, 0.35 (39%) in optB88-vdW and 0.16 (18%) in RPBE. On average rev-vdW-DF2 put the 7 from the gas 0.56 eV (77%) too low, the 5 splittings on the surface 0.29 eV (31%) too low and the 3 recombinations 0.28 eV (22%) too high. In rev-vdW-DF2, 29 differences between them of over 0.2 eV (0.87 on average) were 58% off, and 86% had the right sign. So rev-vdW-DF2 missed our pass mark (0.2 eV and 25%, with differences under 50% off and 85% right in sign). RPBE met it. Trends between faces are barely tested. No measured case had a halogen, a precursor or a large ligand, or was on Mo or a silicide.", "Against 9 binding energies of H, O and small molecules on Ru, Rh and Ir, derived from measurements, the mean absolute error was 0.33 eV (29% of the mean size) in rev-vdW-DF2, 0.49 (43%) in r²SCAN+rVV10, 0.33 (29%) in optB88-vdW and 0.29 (25%) in RPBE. In rev-vdW-DF2, all of them were too strong. RPBE's error is mostly that of NH₃ and two alkanes, which it binds too weakly or not at all. In rev-vdW-DF2, 7 differences between them of over 0.2 eV (0.61 on average) were 25% off, and 100% had the right sign. So rev-vdW-DF2 missed our pass mark (0.2 eV and 25%, with differences under 50% off and 85% right in sign). Trends between faces are barely tested. No measured case had a halogen, a precursor or a large ligand, or was on Mo or a compound."], "this_network": {"fragments": 46, "steps": {"with a saddle": 68, "with an estimated top": 4, "left out for want of a value": 1}, "layers": 11, "left_out": ["Mo(CH2CHCH2)2* + H* → Mo(CH2CHCH2)* + CH3CHCH2*"]}, "how_steps_are_given": "Each functional's list is the reaction energy and the barrier (electronic, in eV), and log10 of the rate constant per second at 200, 300 and 400 °C. All are for the bare face, and count from reactants that lie apart, so crowding changes them. A rate is the constant times each reactant's coverage, and a landing's is for one site at its dose's pressure. The bonds and the prefactor are rev-vdW-DF2's, and the prefactor goes with the electronic barrier at 300 °C. The lists of fastest steps rank only scissions, chosen transfers and desorption, and not additions or most other reverse steps, which may be faster.", "cycle": {"simulation": "rev-vdW-DF2's at 500 °C", "outcome": "self-limited growth, with solid C favoured", "its last cycle's balance for each Mo atom, to two figures, without traces but with side reactions, which an endless supply of gas can make huge": "Mo(CH2CHCH2)4(g) + 1.5e+07 HCHO(g) → Mo(s) + 35 CO2(g) + 24 C2H2(g) + 1.5e+07 CO(g) + 1.5e+07 H2(g) + 0.056 H2O(g)", "doubt": "For its gases to leave at 500 °C, the model's crowding has to weaken their binding: C2H2's by at least 1.3 eV. On a real face they may stay, or react in another way.", "route": "One closed route along that cycle's net flows, for one unit of Mo. Others run beside it, so its net reaction needn't be the balance.", "net": {"reaction": "Mo(CH2CHCH2)4(g) + 6 HCHO(g) → Mo(s) + 6 C2H2(g) + 6 CO(g) + 10 H2(g)", "electronic energy, and free energy at 200, 300 and 400 °C with each gas at 1 bar, in eV": {"rev-vdW-DF2": [16.08, 3.48, 1.34, -0.81], "r²SCAN+rVV10": [17.38, 4.78, 2.64, 0.48], "optB88-vdW": [15.55, 2.95, 0.82, -1.34], "RPBE": [13.8, 1.2, -0.93, -3.09]}, "agreement": "The functionals disagree on the sign at 300 °C, where they differ by up to 3.57 eV, or 249% of its mean size.", "by_other_methods": {"about": "Enthalpy at 298 K, partly from measurement. The gases and the solid's free atoms are in each method, in Gaussians, with rev-vdW-DF2's vibrations. The atoms condense by their elements' measured enthalpies of sublimation (CRC Handbook, 2000), and a compound forms from its elements in rev-vdW-DF2. It has no spin–orbit coupling, whose lowering of a heavy atom would put deposition further downhill. No rate or simulation uses it. Against the tabulated enthalpies of 12 reductions of gaseous halides and oxides by H₂, the mean absolute error was 0.46 eV (20% of the mean size) in ωB97M-V, 0.55 (23%) in ωB97M(2) and 0.35 (15%) in CCSD(T). So ωB97M-V missed our pass mark (0.5 eV and 15%). On the 26 reactions by which the slabs' methods were checked, the mean absolute error was 0.72 eV (21% of the mean size) in ωB97M-V, 0.85 (25%) in ωB97M(2) and 0.32 (9.4%) in CCSD(T). On the 3 that burn ligands, the mean absolute error was 1.68 eV (2.7% of the mean size) in ωB97M-V, 1.68 (2.7%) in ωB97M(2) and 0.32 (2.1%) in CCSD(T) (on the 1 that gave a value). No scored case had Rh or Ir.", "enthalpy_at_25_°C_eV": {"CCSD(T)": 10.89, "ωB97M-V": 11.15, "ωB97M(2)": 11.6}}}, "doses": [{"dose": "Mo(CH2CHCH2)4", "sum": "Mo(CH2CHCH2)4(g) → Mo(s) + 10 H2(g) + 4 C2* + 4 C*", "steps": [{"step": "Mo(CH2CHCH2)4(g) → Mo(CH2CHCH2)4*", "rev-vdW-DF2": [-2.42, 0.0, 3.7, 3.7, 3.6], "r²SCAN+rVV10": [-2.95, 0.0, 3.7, 3.7, 3.6], "optB88-vdW": [-2.16, 0.0, 3.7, 3.7, 3.6], "RPBE": [-0.26, 0.0, 3.7, 3.7, 3.6]}, {"step": "Mo(CH2CHCH2)4* → Mo(CH2CHCH2)3(CH2CHCH)* + H*", "rev-vdW-DF2": [-4.42, 0.53, 7.9, 8.7, 9.4], "r²SCAN+rVV10": [-4.67, 0.66, 6.5, 7.6, 8.4], "optB88-vdW": [-4.1, 0.61, 7.1, 8.1, 8.8], "RPBE": [-3.17, 0.92, 3.7, 5.3, 6.4], "bonds_at_the_saddle": "C–H 1.31 Å", "log10_prefactor": 13.4}, {"step": "Mo(CH2CHCH2)3(CH2CHCH)* → Mo(CH2CHCH2)3* + CH2CHCH*", "note": "Its top isn't a converged saddle, but is held where a learned potential's was.", "rev-vdW-DF2": [-0.34, 1.57, -2.0, 0.9, 3.0], "r²SCAN+rVV10": [-0.36, 1.68, -3.2, 0.0, 2.2], "optB88-vdW": [-0.35, 1.44, -0.6, 2.1, 4.0], "RPBE": [-0.66, 1.12, 2.8, 4.9, 6.4], "log10_prefactor": 14.7}, {"step": "Mo(CH2CHCH2)3* → Mo(CH2CHCH2)2* + CH2CHCH2*", "rev-vdW-DF2": [-1.26, 0.07, 12.2, 12.3, 12.4], "r²SCAN+rVV10": [-1.43, 0.07, 12.2, 12.3, 12.4], "optB88-vdW": [-1.13, 0.08, 12.1, 12.2, 12.3], "RPBE": [-1.07, 0.09, 12.0, 12.1, 12.2], "bonds_at_the_saddle": "Mo–C 2.65 Å", "log10_prefactor": 12.9}, {"step": "Mo(CH2CHCH2)2* → Mo(CH2CHCH2)(CH2CHCH)* + H*", "rev-vdW-DF2": [-0.03, 0.62, 7.9, 8.9, 9.6], "r²SCAN+rVV10": [-0.04, 0.68, 7.3, 8.4, 9.1], "optB88-vdW": [-0.09, 0.65, 7.6, 8.7, 9.4], "RPBE": [-0.26, 0.66, 7.5, 8.6, 9.3], "bonds_at_the_saddle": "C–H 1.68 Å", "log10_prefactor": 14.3}, {"step": "Mo(CH2CHCH2)(CH2CHCH)* → Mo(CH2CHCH2)* + CH2CHCH*", "rev-vdW-DF2": [-0.05, 0.9, 3.7, 5.3, 6.4], "r²SCAN+rVV10": [-0.03, 0.95, 3.2, 4.9, 6.1], "optB88-vdW": [-0.02, 0.9, 3.7, 5.3, 6.4], "RPBE": [0.09, 1.02, 2.5, 4.3, 5.6], "bonds_at_the_saddle": "Mo–C 3.18 Å", "log10_prefactor": 13.2}, {"step": "Mo(CH2CHCH2)* → Mo* + CH2CHCH2*", "rev-vdW-DF2": [-0.13, 0.54, 6.8, 7.8, 8.5], "r²SCAN+rVV10": [-0.14, 0.53, 6.8, 7.8, 8.5], "optB88-vdW": [-0.15, 0.51, 7.0, 8.0, 8.6], "RPBE": [-0.2, 0.51, 7.0, 8.0, 8.6], "bonds_at_the_saddle": "Mo–C 3.01 Å", "log10_prefactor": 12.5}, {"step": "CH2CHCH2* → CH2CHCH* + H*", "times": "2", "rev-vdW-DF2": [-0.37, 0.53, 9.2, 10.0, 10.6], "r²SCAN+rVV10": [-0.41, 0.58, 8.7, 9.6, 10.3], "optB88-vdW": [-0.37, 0.54, 9.1, 9.9, 10.5], "RPBE": [-0.35, 0.57, 8.9, 9.7, 10.4], "bonds_at_the_saddle": "C–H 1.76 Å", "log10_prefactor": 14.7}, {"step": "CH2CHCH* → CHCHCH* + H*", "times": "4", "rev-vdW-DF2": [-0.43, 0.39, 10.3, 10.8, 11.2], "r²SCAN+rVV10": [-0.51, 0.4, 10.2, 10.7, 11.1], "optB88-vdW": [-0.37, 0.41, 10.0, 10.6, 11.0], "RPBE": [-0.35, 0.4, 10.1, 10.7, 11.1], "bonds_at_the_saddle": "C–H 1.53 Å", "log10_prefactor": 14.2}, {"step": "CHCHCH* → C2H2* + CH*", "times": "4", "rev-vdW-DF2": [-1.16, 0.17, 11.2, 11.5, 11.7], "r²SCAN+rVV10": [-1.32, 0.15, 11.5, 11.8, 11.9], "optB88-vdW": [-1.18, 0.18, 11.1, 11.5, 11.7], "RPBE": [-1.22, 0.16, 11.4, 11.6, 11.9], "bonds_at_the_saddle": "C–C 1.84 Å", "log10_prefactor": 13.1}, {"step": "C2H2* → CHC* + H*", "times": "4", "rev-vdW-DF2": [-0.03, 1.07, 3.5, 5.3, 6.5], "r²SCAN+rVV10": [-0.08, 1.12, 3.0, 4.8, 6.1], "optB88-vdW": [-0.01, 1.1, 3.2, 5.0, 6.3], "RPBE": [0.01, 1.12, 3.0, 4.9, 6.2], "bonds_at_the_saddle": "C–H 1.69 Å", "log10_prefactor": 14.7}, {"step": "CHC* → C2* + H*", "times": "4", "rev-vdW-DF2": [-0.15, 1.0, 3.8, 5.5, 6.6], "r²SCAN+rVV10": [-0.21, 1.02, 3.6, 5.3, 6.5], "optB88-vdW": [-0.14, 1.05, 3.3, 5.1, 6.3], "RPBE": [-0.1, 1.05, 3.3, 5.0, 6.3], "bonds_at_the_saddle": "C–H 1.39 Å", "log10_prefactor": 14.3}, {"step": "CH* → C* + H*", "times": "4", "rev-vdW-DF2": [-0.01, 1.11, 2.3, 4.2, 5.5], "r²SCAN+rVV10": [-0.03, 1.18, 1.5, 3.5, 4.9], "optB88-vdW": [0.04, 1.17, 3.6, 5.0], "RPBE": [0.16, 1.24, 0.9, 3.0, 4.5], "bonds_at_the_saddle": "C–H 1.53 Å", "log10_prefactor": 13.9}, {"step": "2 H* → H2*, with no saddle by assumption", "times": "10", "note": "Many starts of H2* fell apart as they relaxed on the learned potential PET-MAD, so the simulation lets it split and rejoin with no saddle, beside any path that has one. DFT didn't test that.", "reaction_energy_eV": {"rev-vdW-DF2": 1.01, "r²SCAN+rVV10": 1.13, "optB88-vdW": 0.99, "RPBE": 0.95}}, {"step": "H2* → H2(g)", "times": "10", "rev-vdW-DF2": [0.4, 0.4, 10.5, 11.1, 11.6], "r²SCAN+rVV10": [0.49, 0.49, 9.5, 10.3, 10.9], "optB88-vdW": [0.35, 0.35, 11.0, 11.6, 11.9], "RPBE": [0.21, 0.21, 12.6, 12.8, 13.0], "log10_prefactor": 14.7}, {"step": "Mo* → Mo(s)", "reaction_energy_eV": {"rev-vdW-DF2": -1.12, "r²SCAN+rVV10": -1.18, "optB88-vdW": -1.03, "RPBE": -0.99}}]}, {"dose": "HCHO", "sum": "6 HCHO(g) + 4 C2* + 4 C* → 6 C2H2(g) + 6 CO(g)", "steps": [{"step": "HCHO(g) → HCHO*", "times": "6", "rev-vdW-DF2": [-2.39, 0.0, 5.2, 5.1, 5.1], "r²SCAN+rVV10": [-2.68, 0.0, 5.2, 5.1, 5.1], "optB88-vdW": [-2.33, 0.0, 5.2, 5.1, 5.1], "RPBE": [-1.57, 0.0, 5.2, 5.1, 5.1]}, {"step": "HCHO* → CH2* + O*", "times": "6", "rev-vdW-DF2": [-1.52, 0.41, 9.3, 10.0, 10.5], "r²SCAN+rVV10": [-1.65, 0.47, 8.7, 9.5, 10.1], "optB88-vdW": [-1.54, 0.39, 9.5, 10.1, 10.6], "RPBE": [-1.5, 0.42, 9.1, 9.9, 10.4], "bonds_at_the_saddle": "C–O 1.90 Å", "log10_prefactor": 13.6}, {"step": "C2* + O* → CCO*", "times": "4", "rev-vdW-DF2": [2.17, 2.7, -15.2, -10.2, -6.7], "r²SCAN+rVV10": [2.36, 2.87, -17.0, -11.7, -8.0], "optB88-vdW": [2.22, 2.74, -15.7, -10.6, -7.0], "RPBE": [1.98, 2.7, -15.2, -10.2, -6.7], "bonds_at_the_saddle": "C–O 1.58 Å", "log10_prefactor": 13.5}, {"step": "CCO* → CO* + C*", "times": "4", "rev-vdW-DF2": [-0.3, 0.84, 4.9, 6.4, 7.5], "r²SCAN+rVV10": [-0.37, 0.89, 4.4, 6.1, 7.2], "optB88-vdW": [-0.3, 0.79, 5.4, 6.9, 7.9], "RPBE": [-0.23, 0.64, 7.0, 8.2, 9.1], "bonds_at_the_saddle": "C–C 1.78 Å", "log10_prefactor": 13.9}, {"step": "CH2* → CH* + H*", "times": "6", "rev-vdW-DF2": [-0.77, 0.17, 11.3, 11.5, 11.6], "r²SCAN+rVV10": [-0.85, 0.16, 11.4, 11.5, 11.7], "optB88-vdW": [-0.77, 0.2, 11.0, 11.2, 11.4], "RPBE": [-0.75, 0.18, 11.2, 11.4, 11.5], "bonds_at_the_saddle": "C–H 1.51 Å", "log10_prefactor": 13.0}, {"step": "CH* + C* → CHC*", "times": "6", "rev-vdW-DF2": [0.0, 1.32, -1.2, 1.3, 3.0], "r²SCAN+rVV10": [0.08, 1.4, -2.0, 0.6, 2.4], "optB88-vdW": [-0.02, 1.29, -0.8, 3.3], "RPBE": [-0.1, 1.2, 0.1, 2.4, 3.9], "bonds_at_the_saddle": "C–C 2.05 Å", "log10_prefactor": 12.9}, {"step": "CHC* + H* → C2H2*", "times": "6", "rev-vdW-DF2": [0.03, 1.1, 2.0, 4.1, 5.5], "r²SCAN+rVV10": [0.08, 1.2, 1.0, 3.2, 4.8], "optB88-vdW": [0.01, 1.11, 1.9, 4.0, 5.4], "RPBE": [-0.01, 1.1, 2.0, 4.1, 5.5], "bonds_at_the_saddle": "C–H 1.69 Å", "log10_prefactor": 13.8}, {"step": "C2H2* → C2H2(g)", "times": "6", "rev-vdW-DF2": [4.13, 4.13, -26.5, -18.9, -13.6], "r²SCAN+rVV10": [4.46, 4.46, -30.1, -21.9, -16.1], "optB88-vdW": [3.98, 3.98, -24.9, -17.6, -12.5], "RPBE": [3.41, 3.41, -18.9, -12.6, -8.2], "log10_prefactor": 17.4}, {"step": "C* + O* → CO*", "times": "2", "rev-vdW-DF2": [1.73, 2.56, -13.8, -9.0, -5.7], "r²SCAN+rVV10": [1.88, 2.79, -16.1, -11.0, -7.4], "optB88-vdW": [1.71, 2.54, -13.5, -8.8, -5.5], "RPBE": [1.4, 2.42, -12.3, -7.8, -4.7], "bonds_at_the_saddle": "C–O 1.88 Å", "log10_prefactor": 13.5}, {"step": "CO* → CO(g)", "times": "6", "rev-vdW-DF2": [1.97, 1.97, -4.7, -1.1, 1.4], "r²SCAN+rVV10": [2.17, 2.17, -6.7, -2.8, -0.1], "optB88-vdW": [1.91, 1.91, -4.0, -0.5, 1.8], "RPBE": [1.45, 1.45, 0.9, 3.5, 5.3], "log10_prefactor": 16.2}]}]}, "competing_reactions": {"fastest_steps_of_each_reactant_and_ligand": {"Mo(CH2CHCH2)4*": [{"step": "Mo(CH2CHCH2)4* → Mo(CH2CHCH2)3(CH2CHCH)* + H*", "values": "as above"}, {"step": "Mo(CH2CHCH2)4* → Mo(CH2CHCH2)3* + CH2CHCH2*", "rev-vdW-DF2": [-4.38, 0.66, 5.3, 6.6, 7.6], "r²SCAN+rVV10": [-4.62, 0.64, 5.5, 6.8, 7.8], "optB88-vdW": [-4.08, 0.55, 6.5, 7.6, 8.4], "RPBE": [-3.48, 0.44, 7.7, 8.6, 9.3], "bonds_at_the_saddle": "Mo–C 2.67 Å", "log10_prefactor": 12.5}, {"step": "Mo(CH2CHCH2)4* + H* → Mo(CH2CHCH2)3* + CH3CHCH2*", "note": "Its top isn't a converged saddle, but is held where a learned potential's was. In DFT further bonds parted beyond its top.", "rev-vdW-DF2": [-3.68, -3.5, -0.4, 1.8], "r²SCAN+rVV10": [-3.83, 1.67, -4.3, -1.0, 1.3], "optB88-vdW": [-3.47, 1.55, -3.0, 0.0, 2.2], "RPBE": [-3.0, 1.36, -1.0, 1.7, 3.6], "log10_prefactor": 13.7}, {"step": "Mo(CH2CHCH2)4* → Mo(CH2CHCH2)4(g)", "rev-vdW-DF2": [2.42, 2.42, -12.2, -7.2, -3.6], "r²SCAN+rVV10": [2.95, 2.95, -17.9, -11.8, -7.6], "optB88-vdW": [2.16, 2.16, -9.5, -4.9, -1.7], "RPBE": [0.26, 0.26, 10.7, 11.8, 12.5], "log10_prefactor": 14.1}], "HCHO*": [{"step": "HCHO* → HCO* + H*", "rev-vdW-DF2": [-0.46, 0.41, 9.9, 10.5, 10.9], "r²SCAN+rVV10": [-0.49, 0.43, 9.7, 10.3, 10.8], "optB88-vdW": [-0.44, 0.43, 9.6, 10.3, 10.7], "RPBE": [-0.42, 0.42, 9.8, 10.4, 10.8], "bonds_at_the_saddle": "C–H 1.62 Å", "log10_prefactor": 14.1}, {"step": "HCHO* → CH2* + O*", "values": "as above"}, {"step": "HCHO* → HCHO(g)", "rev-vdW-DF2": [2.39, 2.39, -7.8, -3.4, -0.4], "r²SCAN+rVV10": [2.68, 2.68, -10.8, -5.9, -2.5], "optB88-vdW": [2.33, 2.33, -7.1, -2.9, 0.0], "RPBE": [1.57, 1.57, 1.0, 3.8, 5.8], "log10_prefactor": 17.6}], "CH2CHCH2*": [{"step": "CH2CHCH2* → CH2CHCH* + H*", "values": "as above"}]}, "the_precursor_alone": {"about": "One dose and purge of the precursor on the clean face at 400 °C, in rev-vdW-DF2's simulation.", "gases_given_off_less_taken_up_per_nm2": {"H2(g)": 12, "Mo(CH2CHCH2)4(g)": -1.2}, "left_on_each_nm2": {"C2*": 6.6, "C*": 0.89}, "one_of_its_routes": "Mo(CH2CHCH2)4(g) → Mo(s) + 10 H2(g) + 6 C2*", "steps": [{"step": "Mo(CH2CHCH2)4(g) → Mo(CH2CHCH2)4*", "values": "as above"}, {"step": "Mo(CH2CHCH2)4* → Mo(CH2CHCH2)3(CH2CHCH)* + H*", "values": "as above"}, {"step": "Mo(CH2CHCH2)3(CH2CHCH)* → Mo(CH2CHCH2)3* + CH2CHCH*", "values": "as above"}, {"step": "Mo(CH2CHCH2)3* → Mo(CH2CHCH2)2* + CH2CHCH2*", "values": "as above"}, {"step": "Mo(CH2CHCH2)2* → Mo(CH2CHCH2)(CH2CHCH)* + H*", "values": "as above"}, {"step": "Mo(CH2CHCH2)(CH2CHCH)* → Mo(CH2CHCH2)* + CH2CHCH*", "values": "as above"}, {"step": "Mo(CH2CHCH2)* → Mo* + CH2CHCH2*", "values": "as above"}, {"step": "CH2CHCH2* → CH2CHCH* + H*", "times": "2", "values": "as above"}, {"step": "CH2CHCH* → CHCHCH* + H*", "times": "4", "values": "as above"}, {"step": "CHCHCH* → C2H2* + CH*", "times": "4", "values": "as above"}, {"step": "C2H2* → CHC* + H*", "times": "4", "values": "as above"}, {"step": "CHC* → C2* + H*", "times": "4", "values": "as above"}, {"step": "CH* → C* + H*", "times": "4", "values": "as above"}, {"step": "2 C* → C2*", "times": "2", "rev-vdW-DF2": [-0.13, 1.65, -4.3, -1.3, 0.9], "r²SCAN+rVV10": [-0.1, 1.72, -5.0, -1.9, 0.4], "optB88-vdW": [-0.21, 1.57, -3.5, -0.6, 1.4], "RPBE": [-0.35, 1.39, -1.5, 1.1, 2.8], "bonds_at_the_saddle": "C–C 2.06 Å", "log10_prefactor": 13.2}, {"step": "2 H* → H2*, with no saddle by assumption", "times": "10", "values": "as above"}, {"step": "H2* → H2(g)", "times": "10", "values": "as above"}, {"step": "Mo* → Mo(s)", "values": "as above"}]}, "by_thermodynamics": {"about": "Each reactant's most favourable overall reaction by itself or with the film, whatever its rate, among the calculated solids and this network's gases, by rev-vdW-DF2's free energy at 300 °C.", "Mo(CH2CHCH2)4": {"reaction": "23 Mo(s) + Mo(CH2CHCH2)4(g) → 12 Mo2C(s) + 10 H2(g)", "electronic energy, and free energy at 200, 300 and 400 °C with each gas at 1 bar, in eV": {"rev-vdW-DF2": [-7.78, -15.34, -16.41, -17.52], "r²SCAN+rVV10": [-6.24, -13.8, -14.87, -15.99], "optB88-vdW": [-7.06, -14.62, -15.69, -16.8], "RPBE": [-4.87, -12.42, -13.49, -14.61]}, "agreement": "The functionals agree on the sign at 300 °C, where they differ by up to 2.92 eV, or 19% of its mean size."}, "HCHO": {"reaction": "5/2 Mo(s) + HCHO(g) → Mo2C(s) + 1/2 MoO2(s) + H2(g)", "electronic energy, and free energy at 200, 300 and 400 °C with each gas at 1 bar, in eV": {"rev-vdW-DF2": [-2.58, -2.44, -2.37, -2.32], "r²SCAN+rVV10": [-2.65, -2.51, -2.45, -2.39], "optB88-vdW": [-2.64, -2.5, -2.44, -2.39], "RPBE": [-1.71, -1.57, -1.51, -1.46]}, "agreement": "The functionals agree on the sign at 300 °C, where they differ by up to 0.94 eV, or 43% of its mean size."}}, "decomposition_in_the_gas": {"method": "Single points in Gaussian bases in our DFT code, on PBE0-D3(BJ) structures, for the single steps that a search with the learned potential OrbMol-v2 found likeliest. Saddles have transition-state theory's rates, and bonds that break without one a ceiling, from rejoining at every collision. The rates are for 10 Pa of the vapour in 100 Pa of N2, and are forward ones alone, so less is lost where the products rejoin. Surfaces, chains and routes of several steps aren't counted, and can be far faster. Against 5 measured rates of silanes' and aluminium alkyls' eliminations at high pressure, the rates were off by a mean factor of 18.1 in ωB97M-V, 19.8 in PBE0-D3(BJ) and 86.0 in r²SCAN-D4. As free-energy barriers, in ωB97M-V, 8 differences between them of over 0.2 eV (0.68 on average) were 29% off, and 100% had the right sign. So ωB97M-V missed our pass mark (tenfold, with differences under 50% off and 85% right in sign). No transition metal's rate was checked, nor the slowing at low pressure. These rates aren't in the simulation.", "Mo(CH2CHCH2)4": {"fastest_at_400_°C": "Mo(CH2CHCH2)4 → Mo(CH2CHCH2)3 + CH2CHCH2", "doubts": ["Some of these results are doubtful; see the notes after them."], "log10 of a ceiling on the calculated channels' forward rate per second at 200, 300 and 400 °C": {"ωB97M-V": [0.5, 4.2, 6.1], "PBE0-D3(BJ)": [1.8, 5.1, 6.3], "r²SCAN-D4": [3.1, 5.7, 6.5], "ωB97M(2)": [-4.4, 0.2, 3.4], "CCSD(T)": [-3.0, 1.3, 4.3]}, "notes_on_the_results": {"doubts": ["ωB97M-V's energy of Mo(CH2CHCH2)4 → Mo(CH2CHCH2)3 + CH2CHCH2 is 32 kJ/mol below CCSD(T)'s 255 (both electronic), so the main value is unsure.", "The energy of Mo(CH2CHCH2)4 → Mo(CH2CHCH2)3 + CH2CHCH2 by ωB97M(2) lies 44 kJ/mol outside the other functionals' 199 to 223 (all electronic). Either side may be wrong."]}}, "HCHO": {"fastest_at_400_°C": "HCHO → CO + H2", "log10 of the calculated channels' forward rate per second at 200, 300 and 400 °C": {"ωB97M-V": [-27.2, -20.6, -16.0], "PBE0-D3(BJ)": [-26.6, -20.1, -15.5], "r²SCAN-D4": [-25.1, -18.9, -14.5], "ωB97M(2)": [-28.1, -21.3, -16.5], "CCSD(T)": [-27.1, -20.5, -15.9]}}}}, "simulated_growth": {"about": "Simulated every 25 °C. Growth is the metal's atoms a nm² in the last cycle, and counts from 0.15. It's unlimited, as in chemical vapour deposition, if it's over 30 or if a dose of the precursor by itself still deposits over a quarter as much after 200 to 1,900 s of it, on the shared steps, which lack any traps or routes that this cycle's add. That deposit may then still be changing, by tenfold or more. What one reactant deposits otherwise is named at about that share, and etching is a net loss of the metal. Such rates assume an endless supply of gas. Self-limited growth needn't be saturated, since the cycle may clear the residues that stop a reactant by itself. A window is where growth is self-limited, the metal's share of the deposit is within 9 at.% of the film's, the precursor doesn't go on depositing with its residues, and no foreign solid is named. One is named only if it's favoured at the end of every dose (in unlimited growth, of the precursor's), among the elements and the incomplete set of compounds, nearly all binary, that were calculated. The face also has to hold over one atom a nm² of each of its foreign elements, even if only in whole ligands, so a solid may be favoured within a window too. Of several, the one that gains most for each of its atoms is named, though another may be more stable. All four functionals put every checked deposition from a halide, a carbonyl or RuO4 too far uphill, by about half of its enthalpy's mean size, so a lack of growth, or etching, may be false even where they agree.", "doubt": "As the precursor lands, a ligand already lets go of much of its hold on the metal, so its binding includes that, and its first barriers aren't those of the whole molecule. Whether a search finds such a form is partly chance, and can make similar precursors' binding differ by over 2 eV. The precursor's carbon has no sink in the model's main runs, so any that stays shuts the face, and limits the growth by assumption. A lack of deposition by the precursor alone, or a window's upper end, is therefore no sign that it's stable. In the other limit, if its carbon can also become graphite with no barrier, which may be too easy, the precursor alone first goes on depositing at 325 °C in rev-vdW-DF2. Only bare C atoms and chains become graphite, so any other fragments can jam the face, and delay that by over 100 K. In rev-vdW-DF2, r²SCAN+rVV10 and optB88-vdW the equations couldn't be integrated at some temperatures up to 400 °C, which count as giving no growth. Near or below the simulated amounts of O*, DFT's layers rebuild the face or react, so their saturation is unsure, and a real face may go on reacting.", "rev-vdW-DF2": {"outcomes": {"50 to 200 °C": "no growth of Mo, with solid C favoured", "225 to 300 °C": "the equations couldn't be integrated", "325 to 475 °C": "no growth of Mo, with solid C favoured", "500 to 650 °C": "self-limited growth, with solid C favoured"}, "°C": [100, 150, 200, 350, 400], "Mo in a cycle": [0, 0, 0, 0, 0], "Mo from the precursor alone, with no sink for its carbon": [0, 0, 0, 0, 0], "Mo from the precursor alone, if its residues can form solids, and its carbon graphite, with no barrier": [0, 0, 0.084, 280, 2600], "C left in broken ligands by its first dose": [3.5, 3.6, 4.3, 14, 14], "at_400_°C_where_the_cycles_give_no_growth": {"left_on_each_nm2": {"O*": 14, "C2*": 6.7, "C*": 0.87}, "most_limiting_step": "C2* + O* → CCO*, in the dose and purge of HCHO. Its barrier on the bare face is 2.70 eV. Made ten times faster both ways, it raises the growth a few cycles later from 0.00035 to 0.0015, the most of 36 tried that pile up no residue. Over the last 20 of 200 more cycles the mean growth is 0.0015 with that haste, and 0.00035 without."}}, "r²SCAN+rVV10": {"outcomes": {"50 to 275 °C": "no growth of Mo, with solid C favoured", "300 to 400 °C": "the equations couldn't be integrated", "425 to 550 °C": "no growth of Mo, with solid C favoured", "575 to 650 °C": "self-limited growth, with solid C favoured"}, "°C": [100, 150, 200, 250], "Mo in a cycle": [0, 0, 0, 0], "Mo from the precursor alone, with no sink for its carbon": [0, 0, 0.027, 0], "Mo from the precursor alone, if its residues can form solids, and its carbon graphite, with no barrier": [0, 0, 0.06, 0.4], "C left in broken ligands by its first dose": [3.8, 4.1, 4.9, 7.4], "at_275_°C_where_the_cycles_give_no_growth": {"left_on_each_nm2": {"O*": 14, "C2*": 7.0, "H*": 0.58, "C*": 0.28}, "most_limiting_step": "Mo(CH2CHCH2)(CH2CHCH)* → Mo(CH2CHCH2)* + CH2CHCH*, in the dose and purge of HCHO. Its barrier on the bare face is 0.95 eV. Made ten times faster both ways, it raises the growth a few cycles later from 2.4e-05 to 0.00015, the most of 26 tried that pile up no residue. "}}, "optB88-vdW": {"outcomes": {"50 to 200 °C": "no growth of Mo, with solid C favoured", "225 °C": "the equations couldn't be integrated", "250 to 275 °C": "no growth of Mo, with solid C favoured", "300 °C": "the equations couldn't be integrated", "325 to 475 °C": "no growth of Mo, with solid C favoured", "500 to 650 °C": "self-limited growth, with solid C favoured"}, "°C": [100, 150, 200, 250, 350, 400], "Mo in a cycle": [0, 0, 0, 0, 0, 0], "Mo from the precursor alone, with no sink for its carbon": [0.0094, 0, 0, 0, 0, 0], "Mo from the precursor alone, if its residues can form solids, and its carbon graphite, with no barrier": [0.022, 0.072, 1.7, 22, 4200, 31000], "C left in broken ligands by its first dose": [4.6, 5.9, 12, 13, 14, 14], "at_400_°C_where_the_cycles_give_no_growth": {"left_on_each_nm2": {"O*": 14, "C2*": 6.6, "C*": 1.0}, "most_limiting_step": "C2* + O* → CCO*, in the dose and purge of HCHO. Its barrier on the bare face is 2.74 eV. Made ten times faster both ways, it raises the growth a few cycles later from 3.3e-06 to 2.4e-05, the most of 44 tried that pile up no residue. Over the last 20 of 200 more cycles the mean growth is 2.4e-05 with that haste, and 3.3e-06 without."}}, "RPBE": {"outcomes": {"50 to 600 °C": "no growth of Mo, with solid C favoured", "625 °C": "no growth of Mo, with solid Mo2C favoured", "650 °C": "no growth of Mo, with solid C favoured"}, "°C": [100, 150, 200, 250, 300, 350, 400], "Mo in a cycle": [0, 0, 0, 0, 0, 0, 0], "Mo from the precursor alone, with no sink for its carbon": [0, 0, 0, 0, 0, 0, 0], "Mo from the precursor alone, if its residues can form solids, and its carbon graphite, with no barrier": [0.081, 0.13, 0.21, 0.32, 0.45, 0.63, 0.85], "still_changing_in_the_last_cycle": "575 °C", "C left in broken ligands by its first dose": [7.8, 7.1, 7.8, 9.0, 11, 11, 11], "at_400_°C_where_the_cycles_give_no_growth": {"left_on_each_nm2": {"C2*": 6.8, "O*": 3.4, "C*": 0.71}}}, "rev-vdW-DF2, if every adsorbate crowds every other": {"50 to 150 °C": "no growth of Mo, with solid C favoured", "175 to 600 °C": "no growth of Mo, with solid MoO2 favoured", "625 to 650 °C": "no growth of Mo"}}, "one_simulated_cycle": {"about": "Cycle 3 of rev-vdW-DF2's simulation at 500 °C, on each nm². Only the largest amounts are given.", "doses": [{"dose": "Mo(CH2CHCH2)4", "gases_given_off_less_taken_up": {"H2(g)": 1.8, "CO(g)": 1.7, "Mo(CH2CHCH2)4(g)": -0.18}, "left_after_its_purge": {"O*": 11, "C2*": 5.4, "C*": 2.0}}, {"dose": "HCHO", "gases_given_off_less_taken_up": {"HCHO(g)": -2800000, "H2(g)": 2800000, "CO(g)": 2800000, "CO2(g)": 6.3, "C2H2(g)": 4.2, "H2O(g)": 0.01}, "left_after_its_purge": {"O*": 12, "C2*": 5.1, "C*": 2.0}}]}, "simulated_window_up_to_400_°C": {"rev-vdW-DF2": "none", "r²SCAN+rVV10": "none", "optB88-vdW": "none", "RPBE": "none", "agreement": "No functional has one.", "rev-vdW-DF2, if every adsorbate crowds every other": "none", "rev-vdW-DF2, if the steps whose tops weren't found have no barrier": "none"}}